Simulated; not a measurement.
{"formula": "Ba2In4Ga3Al", "space_group": "P-4m2", "property": "plasma frequency and Fermi velocity", "method": {"name": "r²SCAN", "program": "The DFT code and BoltzTraP2 26.3.1", "known_error": "In our tests on 28 metals, its plasma frequencies missed the measured ones by 13% in the median and were mostly too high, most of all in the magnets Fe and FeSn, at 1.7 and 2.6 times the measured."}, "notes": ["BoltzTraP2 interpolated the bands from 9338 irreducible k-points. The sums over the Fermi surface are at 300 K, without spin–orbit coupling. The plasma frequency is Drude's, unscreened. All electrons are taken to have one mean free path λ, which isn't calculated. Correlations that make electrons heavier are left out."], "caution": "Some of these results are doubtful; see the notes after them.", "structure": {"cell": {"a": 4.786, "c": 11.494}, "sites": [["Ba", "2g", 0, 0.5, 0.2517], ["In", "1a", 0, 0, 0], ["In", "1b", 0.5, 0.5, 0], ["In", "2g", 0, 0.5, 0.6296], ["Ga", "1c", 0.5, 0.5, 0.5], ["Ga", "2g", 0, 0.5, 0.8658], ["Al", "1d", 0, 0, 0.5]], "relaxed_in": "r²SCAN", "starting_structure": "a calculated one from the Alexandria database"}, "values": {"plasma_frequency_eV": 3.34, "rms_fermi_velocity_1e5_m_per_s": 7.38, "resistivity_times_mean_free_path_1e-16_ohm_m2": 35.0, "lowest_plasma_frequency_eV": 2.27, "highest_plasma_frequency_eV": 3.77, "resistivity_times_mean_free_path_along_best_axis_1e-16_ohm_m2": 28.4, "resistivity_times_mean_free_path_along_worst_axis_1e-16_ohm_m2": 65.4}, "ground_state": {"method": "r²SCAN", "program": "dft", "energy_above_hull_meV_per_atom": 34, "magnetic_order": "none"}, "notes_on_the_results": {"notes": ["The plasma frequency is 3.77 eV in the ab plane and 2.27 along c, with a root mean square of 3.34. On their own k-mesh, these sums have 0.21 states per eV and atom at the Fermi level.", "The resistivity times λ is 28.4 × 10⁻¹⁶ Ω m² in the ab plane and 65.4 along c, with a harmonic mean of 35.0.", "These figures aren't quite converged: between the two densest k-meshes that were used, the lowest, the middle and the highest plasma frequency differ by 0.01, 0.13 and 0.13 eV, and their root mean square by 3%."]}, "run_times": {"this_property": ["r²SCAN single point with band energies (10 atoms, 192 k-points, bands at 40 k-points): 27 s on 4 vCPUs (AMD EPYC).", "r²SCAN single point with band energies, 16 runs (10 atoms, 192 k-points): from 13 s (bands at 90 k-points) to 2.0 min (bands at 2,335 k-points) on 16 vCPUs (AMD EPYC), summing to 13 min.", "BoltzTraP2, band interpolation and Boltzmann transport, 5 runs (10 atoms): from 4 s (5 bands, 40 irreducible k-points) to 14 s (6 bands, 1,260 irreducible k-points) on 4 vCPUs (AMD EPYC), summing to 37 s.", "BoltzTraP2, band interpolation and Boltzmann transport, 2 runs (10 atoms, 6 bands): 79 s (3,410 irreducible k-points) and 8.9 min (9,338 irreducible k-points) on 32 vCPUs (AMD EPYC).", "Together these used 8.9 vCPU-hours."]}}